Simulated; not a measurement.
{"formula": "Gd2Zn17", "space_group": "R-3m", "property": "Mössbauer parameters", "of": {"nucleus": "155Gd"}, "method": {"name": "r²SCAN", "program": "dft", "known_error": "In our tests its isomer shifts missed 17 measured ones by 0.02 mm/s on average, of a range of 0.7."}, "notes": ["The parameters are for atoms at rest. Velocities are for the γ ray of 86.5 keV. The coupling is eQVzz, for the ground level's tabulated quadrupole moment Q of +1270 mb (Stone, IAEA, INDC(NDS)-0833, 2021).", "The isomer shift is against a source in SmPd₃, from the density at the nucleus by a straight line that is fitted to the measured shifts of 17 sites. Thirteen of those sites are in closely related silicides, and none is in an oxide. In our tests on three metals, Vzz was 0.4 to 1.6 times the measured one.", "Spin–orbit coupling is left out, which can move the gradients at and beside Gd. In our tests it moved some heavy elements' by next to nothing, and Bi's in Bi₂Se₃ by over half.", "The gradients are those of the magnetic state, whose order, uneven filling of the orbitals or slight distortion can give a site a gradient or an asymmetry that the structure's symmetry forbids.", "The remaining notes are on the crystal's structure and ground state.", "r²SCAN can choose the wrong magnetic order in a metal."], "caution": "Some of these results are doubtful; see the notes after them.", "structure": {"cell": {"a": 8.877, "c": 12.995}, "sites": [["Gd", "6c", 0, 0, 0.3357], ["Zn", "6c", 0, 0, 0.099], ["Zn", "9d", 0.5, 0, 0.5], ["Zn", "18f", 0.2945, 0, 0], ["Zn", "18h", 0.1628, 0.8372, 0.4868]], "relaxed_in": "r²SCAN", "starting_structure": "a measured one from the Crystallography Open Database"}, "values": {"sites": {"Gd": {"isomer_shift_mm_per_s": 0.6, "quadrupole_coupling_mm_per_s": -0.42, "Vzz_1e21_V_per_m2": -0.96, "asymmetry": 0.14, "Vzz_axis": "towards a neighbouring Zn"}}}, "ground_state": {"method": "r²SCAN", "program": "dft", "energy_above_hull_meV_per_atom": 0, "magnetic_order": "antiferromagnetic"}, "notes_on_the_results": {"notes": ["At Gd, a coarser mesh of k-points changes the quadrupole coupling by 0.06 mm/s.", "No hyperfine field is given, since in our tests at Eu and Gd its contact part was 3 to 8 times the whole measured field."]}, "run_times": {"this_property": ["r²SCAN single point with electric field gradients, 2 runs (38 atoms, spin-polarised): 3.7 min (90 k-points) and 6.0 min (180 k-points) on 16 vCPUs (AMD EPYC)."]}}